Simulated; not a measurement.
{"formula": "K2Mn3(SO4)3(OH)2·2H2O", "space_group": "Cmc2_1", "property": "infrared spectrum", "method": {"name": "r²SCAN+U (U = 1.7 eV on Mn), from the harmonic vibrations at Γ and the Born charges, with those charges from Berry phases, and with the electronic permittivity in HSE06", "program": "dft", "known_error": "In our tests of r²SCAN on 200 measured infrared and Raman lines of 41 crystals, half of the frequencies were within 1.6% and nine in ten within 7%, soft ones worst, but no intensity was compared with a measurement; none of those tests was on a magnet."}, "notes": ["In our tests HSE06's electronic permittivity was 5% below the measured one in MnO, and 7 to 25% below PBEsol+U's in four oxides.", "By symmetry, the optical modes are 41A2, seen in Raman spectra alone; and 48A1 + 40B1 + 48B2, seen in both Raman and infrared spectra.", "Only a few kinds of bond are examined in naming a mode's motion, so it may also stretch others.", "The lines are at their harmonic, transverse frequencies, and a negative one is imaginary. Stability away from Γ wasn't calculated. Intensities are areas, averaged over directions and for a mole of the formula as it's written. A relative one has the largest as 100, and is null where symmetry forbids the line. Brackets give the direction of the field that is absorbed. Only the main shares of the kinetic energy are given.", "Harmonic stretches of bonds to H lie several per cent above the real ones.", "The remaining notes are on the crystal's structure and ground state.", "In our tests on oxides of divalent Mn or Ni, the gap in r²SCAN with a U was mostly too narrow, by up to 1.8 eV.", "r²SCAN+U can choose the wrong magnetic order, or give one to a crystal that really has none."], "caution": "Some of these results are doubtful; see the notes after them.", "structure": {"cell": {"a": 18.069, "b": 7.731, "c": 9.936}, "sites": [["K", "8b", 0.1924, 0.0452, 0], ["Mn", "4a", 0, 0.1949, 0.2662], ["Mn", "8b", 0.0888, 0.4643, 0.5504], ["H", "4a", 0, 0.1956, 0.5185], ["H", "4a", 0, 0.4748, 0.7653], ["H", "8b", 0.091, 0.1708, 0.7104], ["H", "8b", 0.17, 0.2538, 0.7166], ["S", "4a", 0, 0.1839, 0.9391], ["S", "8b", 0.1786, 0.3002, 0.276], ["O", "4a", 0, 0.0651, 0.056], ["O", "4a", 0, 0.0835, 0.8109], ["O", "4a", 0, 0.3023, 0.4672], ["O", "4a", 0, 0.4528, 0.1861], ["O", "8b", 0.0672, 0.2928, 0.9404], ["O", "8b", 0.1217, 0.1609, 0.2683], ["O", "8b", 0.1281, 0.2289, 0.6558], ["O", "8b", 0.1605, 0.4224, 0.385], ["O", "8b", 0.1818, 0.3922, 0.1446], ["O", "8b", 0.2508, 0.2199, 0.3051]], "relaxed_in": "r²SCAN+U (U = 1.7 eV on Mn)", "starting_structure": "a calculated one from the Materials Project"}, "values": {"infrared_active_lines": 136, "strongest_line_cm-1": 3293, "its_intensity_km_per_mol": 3090, "total_intensity_km_per_mol": 19126, "highest_polar_longitudinal_frequency_cm-1": 3761, "lines": [{"frequency_cm-1": -26, "symmetry": "A2", "relative_intensity": null, "raman_active": true, "kinetic_energy": "O 85%", "motion": "turns SO₄ groups"}, {"frequency_cm-1": 17, "symmetry": "B1 (∥ a)", "relative_intensity": 0, "raman_active": true, "kinetic_energy": "O 91%", "motion": "turns SO₄ groups"}, {"frequency_cm-1": 55, "symmetry": "A2", "relative_intensity": null, "raman_active": true, "kinetic_energy": "O 58%, Mn 20%"}, {"frequency_cm-1": 63, "symmetry": "B1 (∥ a)", "relative_intensity": 0, "raman_active": true, "kinetic_energy": "O 71%", "motion": "turns SO₄ groups"}, {"frequency_cm-1": 64, "symmetry": "A1 (∥ c)", "relative_intensity": 0, "raman_active": true, "kinetic_energy": "O 56%, K 25%"}, {"frequency_cm-1": 67, "symmetry": "B2 (∥ b)", "relative_intensity": 0, "raman_active": true, "kinetic_energy": "O 61%, K 30%"}, {"frequency_cm-1": 75, "symmetry": "B1 (∥ a)", "relative_intensity": 0, "raman_active": true, "kinetic_energy": "O 40%, K 33%"}, {"frequency_cm-1": 79, "symmetry": "A1 (∥ c)", "relative_intensity": 0, "raman_active": true, "kinetic_energy": "O 51%, K 19%, S 16%"}, {"frequency_cm-1": 80, "symmetry": "A2", "relative_intensity": null, "raman_active": true, "kinetic_energy": "O 42%, K 31%, Mn 16%"}, {"frequency_cm-1": 82, "symmetry": "B1 (∥ a)", "relative_intensity": 2, "raman_active": true, "kinetic_energy": "K 48%, O 34%"}, {"frequency_cm-1": 83, "symmetry": "A2", "relative_intensity": null, "raman_active": true, "kinetic_energy": "K 72%, O 17%"}, {"frequency_cm-1": 87, "symmetry": "A1 (∥ c)", "relative_intensity": 0, "raman_active": true, "kinetic_energy": "K 75%"}, {"frequency_cm-1": 88, "symmetry": "B2 (∥ b)", "relative_intensity": 0, "raman_active": true, "kinetic_energy": "K 69%, O 22%"}, {"frequency_cm-1": 91, "symmetry": "A2", "relative_intensity": null, "raman_active": true, "kinetic_energy": "K 39%, O 33%"}, {"frequency_cm-1": 92, "symmetry": "A1 (∥ c)", "relative_intensity": 0, "raman_active": true, "kinetic_energy": "K 58%, O 22%"}, {"frequency_cm-1": 94, "symmetry": "B2 (∥ b)", "relative_intensity": 0, "raman_active": true, "kinetic_energy": "K 44%, O 33%, Mn 17%"}, {"frequency_cm-1": 97, "symmetry": "B1 (∥ a)", "relative_intensity": 0, "raman_active": true, "kinetic_energy": "O 39%, K 35%, Mn 18%"}, {"frequency_cm-1": 97, "symmetry": "A1 (∥ c)", "relative_intensity": 0, "raman_active": true, "kinetic_energy": "K 45%, O 44%"}, {"frequency_cm-1": 101, "symmetry": "B2 (∥ b)", "relative_intensity": 0, "raman_active": true, "kinetic_energy": "K 47%, O 28%, Mn 20%"}, {"frequency_cm-1": 102, "symmetry": "A2", "relative_intensity": null, "raman_active": true, "kinetic_energy": "O 48%, Mn 31%"}, {"frequency_cm-1": 102, "symmetry": "B1 (∥ a)", "relative_intensity": 2, "raman_active": true, "kinetic_energy": "K 72%, O 17%"}, {"frequency_cm-1": 104, "symmetry": "A2", "relative_intensity": null, "raman_active": true, "kinetic_energy": "O 37%, Mn 32%, K 28%"}, {"frequency_cm-1": 109, "symmetry": "B2 (∥ b)", "relative_intensity": 3, "raman_active": true, "kinetic_energy": "O 61%, K 16%"}, {"frequency_cm-1": 110, "symmetry": "A1 (∥ c)", "relative_intensity": 0, "raman_active": true, "kinetic_energy": "O 47%, Mn 23%, K 17%"}, {"frequency_cm-1": 110, "symmetry": "B1 (∥ a)", "relative_intensity": 0, "raman_active": true, "kinetic_energy": "K 40%, O 39%, Mn 17%"}, {"frequency_cm-1": 112, "symmetry": "A2", "relative_intensity": null, "raman_active": true, "kinetic_energy": "O 39%, K 38%, S 15%"}, {"frequency_cm-1": 116, "symmetry": "A2", "relative_intensity": null, "raman_active": true, "kinetic_energy": "O 61%, Mn 24%"}, {"frequency_cm-1": 116, "symmetry": "B1 (∥ a)", "relative_intensity": 0, "raman_active": true, "kinetic_energy": "O 44%, Mn 38%"}, {"frequency_cm-1": 116, "symmetry": "B2 (∥ b)", "relative_intensity": 2, "raman_active": true, "kinetic_energy": "O 47%, K 27%, Mn 19%"}, {"frequency_cm-1": 116, "symmetry": "A1 (∥ c)", "relative_intensity": 0, "raman_active": true, "kinetic_energy": "O 65%, K 15%"}, {"frequency_cm-1": 124, "symmetry": "A2", "relative_intensity": null, "raman_active": true, "kinetic_energy": "O 49%, Mn 38%"}, {"frequency_cm-1": 126, "symmetry": "B2 (∥ b)", "relative_intensity": 0, "raman_active": true, "kinetic_energy": "O 58%, Mn 29%"}, {"frequency_cm-1": 127, "symmetry": "A1 (∥ c)", "relative_intensity": 2, "raman_active": true, "kinetic_energy": "O 48%, Mn 34%"}, {"frequency_cm-1": 129, "symmetry": "B1 (∥ a)", "relative_intensity": 0, "raman_active": true, "kinetic_energy": "O 56%, Mn 18%"}, {"frequency_cm-1": 131, "symmetry": "A2", "relative_intensity": null, "raman_active": true, "kinetic_energy": "O 59%"}, {"frequency_cm-1": 132, "symmetry": "B2 (∥ b)", "relative_intensity": 0, "raman_active": true, "kinetic_energy": "O 43%, K 29%, Mn 20%"}, {"frequency_cm-1": 134, "symmetry": "A1 (∥ c)", "relative_intensity": 3, "raman_active": true, "kinetic_energy": "O 56%, Mn 38%"}, {"frequency_cm-1": 139, "symmetry": "B1 (∥ a)", "relative_intensity": 0, "raman_active": true, "kinetic_energy": "O 60%, S 23%", "motion": "shifts SO₄ groups"}, {"frequency_cm-1": 141, "symmetry": "A1 (∥ c)", "relative_intensity": 0, "raman_active": true, "kinetic_energy": "O 65%, Mn 27%"}, {"frequency_cm-1": 142, "symmetry": "B2 (∥ b)", "relative_intensity": 0, "raman_active": true, "kinetic_energy": "O 55%, Mn 21%, S 20%", "motion": "shifts SO₄ groups"}, {"frequency_cm-1": 142, "symmetry": "B1 (∥ a)", "relative_intensity": 0, "raman_active": true, "kinetic_energy": "O 50%, Mn 42%"}, {"frequency_cm-1": 143, "symmetry": "A2", "relative_intensity": null, "raman_active": true, "kinetic_energy": "O 50%, K 27%"}, {"frequency_cm-1": 149, "symmetry": "B2 (∥ b)", "relative_intensity": 0, "raman_active": true, "kinetic_energy": "O 55%, Mn 27%, S 15%"}, {"frequency_cm-1": 150, "symmetry": "A1 (∥ c)", "relative_intensity": 1, "raman_active": true, "kinetic_energy": "O 54%, Mn 23%"}, {"frequency_cm-1": 155, "symmetry": "B2 (∥ b)", "relative_intensity": 0, "raman_active": true, "kinetic_energy": "O 71%, Mn 16%"}, {"frequency_cm-1": 164, "symmetry": "B1 (∥ a)", "relative_intensity": 0, "raman_active": true, "kinetic_energy": "O 72%, Mn 20%"}, {"frequency_cm-1": 164, "symmetry": "A2", "relative_intensity": null, "raman_active": true, "kinetic_energy": "O 75%, Mn 18%"}, {"frequency_cm-1": 165, "symmetry": "A1 (∥ c)", "relative_intensity": 0, "raman_active": true, "kinetic_energy": "O 59%, Mn 31%"}, {"frequency_cm-1": 170, "symmetry": "B2 (∥ b)", "relative_intensity": 0, "raman_active": true, "kinetic_energy": "O 69%, Mn 25%"}, {"frequency_cm-1": 171, "symmetry": "A2", "relative_intensity": null, "raman_active": true, "kinetic_energy": "O 77%"}, {"frequency_cm-1": 176, "symmetry": "B1 (∥ a)", "relative_intensity": 0, "raman_active": true, "kinetic_energy": "O 69%"}, {"frequency_cm-1": 179, "symmetry": "A1 (∥ c)", "relative_intensity": 0, "raman_active": true, "kinetic_energy": "O 69%", "motion": "shifts H₂O groups"}, {"frequency_cm-1": 180, "symmetry": "A1 (∥ c)", "relative_intensity": 4, "raman_active": true, "kinetic_energy": "O 62%, Mn 30%"}, {"frequency_cm-1": 182, "symmetry": "B2 (∥ b)", "relative_intensity": 0, "raman_active": true, "kinetic_energy": "O 53%, Mn 37%"}, {"frequency_cm-1": 183, "symmetry": "B1 (∥ a)", "relative_intensity": 0, "raman_active": true, "kinetic_energy": "O 83%"}, {"frequency_cm-1": 185, "symmetry": "A2", "relative_intensity": null, "raman_active": true, "kinetic_energy": "O 81%"}, {"frequency_cm-1": 191, "symmetry": "B2 (∥ b)", "relative_intensity": 3, "raman_active": true, "kinetic_energy": "O 63%, Mn 19%"}, {"frequency_cm-1": 198, "symmetry": "A1 (∥ c)", "relative_intensity": 0, "raman_active": true, "kinetic_energy": "O 50%, Mn 37%"}, {"frequency_cm-1": 198, "symmetry": "B2 (∥ b)", "relative_intensity": 0, "raman_active": true, "kinetic_energy": "O 48%, Mn 41%"}, {"frequency_cm-1": 207, "symmetry": "B1 (∥ a)", "relative_intensity": 3, "raman_active": true, "kinetic_energy": "O 48%, Mn 45%", "motion": "stretches Mn–O"}, {"frequency_cm-1": 215, "symmetry": "A2", "relative_intensity": null, "raman_active": true, "kinetic_energy": "O 73%, Mn 22%"}, {"frequency_cm-1": 219, "symmetry": "A2", "relative_intensity": null, "raman_active": true, "kinetic_energy": "Mn 57%, O 34%", "motion": "stretches Mn–O"}, {"frequency_cm-1": 222, "symmetry": "B2 (∥ b)", "relative_intensity": 2, "raman_active": true, "kinetic_energy": "O 69%, Mn 18%"}, {"frequency_cm-1": 222, "symmetry": "B1 (∥ a)", "relative_intensity": 1, "raman_active": true, "kinetic_energy": "O 71%, Mn 25%"}, {"frequency_cm-1": 225, "symmetry": "A1 (∥ c)", "relative_intensity": 0, "raman_active": true, "kinetic_energy": "O 73%, Mn 17%"}, {"frequency_cm-1": 232, "symmetry": "A2", "relative_intensity": null, "raman_active": true, "kinetic_energy": "O 70%, Mn 20%"}, {"frequency_cm-1": 237, "symmetry": "A1 (∥ c)", "relative_intensity": 1, "raman_active": true, "kinetic_energy": "O 70%, Mn 17%", "motion": "stretches Mn–O"}, {"frequency_cm-1": 244, "symmetry": "B1 (∥ a)", "relative_intensity": 10, "raman_active": true, "kinetic_energy": "O 63%, Mn 22%"}, {"frequency_cm-1": 245, "symmetry": "B2 (∥ b)", "relative_intensity": 3, "raman_active": true, "kinetic_energy": "O 63%, Mn 27%"}, {"frequency_cm-1": 257, "symmetry": "B2 (∥ b)", "relative_intensity": 1, "raman_active": true, "kinetic_energy": "O 63%, Mn 22%", "motion": "stretches Mn–O"}, {"frequency_cm-1": 266, "symmetry": "A1 (∥ c)", "relative_intensity": 0, "raman_active": true, "kinetic_energy": "O 60%, Mn 30%"}, {"frequency_cm-1": 276, "symmetry": "B1 (∥ a)", "relative_intensity": 1, "raman_active": true, "kinetic_energy": "O 77%, Mn 17%", "motion": "shifts OH groups"}, {"frequency_cm-1": 283, "symmetry": "A2", "relative_intensity": null, "raman_active": true, "kinetic_energy": "O 79%", "motion": "shifts OH groups"}, {"frequency_cm-1": 289, "symmetry": "B2 (∥ b)", "relative_intensity": 0, "raman_active": true, "kinetic_energy": "O 63%, Mn 32%", "motion": "shifts OH groups"}, {"frequency_cm-1": 297, "symmetry": "A1 (∥ c)", "relative_intensity": 3, "raman_active": true, "kinetic_energy": "O 68%, Mn 28%", "motion": "shifts OH groups"}, {"frequency_cm-1": 306, "symmetry": "A2", "relative_intensity": null, "raman_active": true, "kinetic_energy": "O 71%, Mn 21%", "motion": "stretches Mn–O"}, {"frequency_cm-1": 317, "symmetry": "B1 (∥ a)", "relative_intensity": 2, "raman_active": true, "kinetic_energy": "O 72%, Mn 17%", "motion": "stretches Mn–O"}, {"frequency_cm-1": 324, "symmetry": "A1 (∥ c)", "relative_intensity": 3, "raman_active": true, "kinetic_energy": "O 71%, Mn 24%", "motion": "shifts OH groups"}, {"frequency_cm-1": 326, "symmetry": "B2 (∥ b)", "relative_intensity": 0, "raman_active": true, "kinetic_energy": "O 75%, Mn 16%", "motion": "stretches Mn–O"}, {"frequency_cm-1": 330, "symmetry": "A1 (∥ c)", "relative_intensity": 4, "raman_active": true, "kinetic_energy": "O 76%, Mn 18%", "motion": "shifts OH groups"}, {"frequency_cm-1": 339, "symmetry": "B2 (∥ b)", "relative_intensity": 5, "raman_active": true, "kinetic_energy": "O 69%, Mn 25%", "motion": "stretches Mn–O"}, {"frequency_cm-1": 342, "symmetry": "A1 (∥ c)", "relative_intensity": 3, "raman_active": true, "kinetic_energy": "O 75%, Mn 18%", "motion": "stretches Mn–O"}, {"frequency_cm-1": 346, "symmetry": "B1 (∥ a)", "relative_intensity": 4, "raman_active": true, "kinetic_energy": "O 84%", "motion": "stretches Mn–O"}, {"frequency_cm-1": 349, "symmetry": "A2", "relative_intensity": null, "raman_active": true, "kinetic_energy": "O 86%", "motion": "stretches Mn–O"}, {"frequency_cm-1": 387, "symmetry": "B2 (∥ b)", "relative_intensity": 3, "raman_active": true, "kinetic_energy": "O 83%", "motion": "shifts OH groups"}, {"frequency_cm-1": 421, "symmetry": "B2 (∥ b)", "relative_intensity": 0, "raman_active": true, "kinetic_energy": "O 89%", "motion": "shifts OH groups"}, {"frequency_cm-1": 429, "symmetry": "B1 (∥ a)", "relative_intensity": 0, "raman_active": true, "kinetic_energy": "O 98%", "motion": "bends SO₄ groups"}, {"frequency_cm-1": 434, "symmetry": "A1 (∥ c)", "relative_intensity": 0, "raman_active": true, "kinetic_energy": "O 96%", "motion": "bends SO₄ groups"}, {"frequency_cm-1": 434, "symmetry": "A2", "relative_intensity": null, "raman_active": true, "kinetic_energy": "O 99%", "motion": "bends SO₄ groups"}, {"frequency_cm-1": 439, "symmetry": "B2 (∥ b)", "relative_intensity": 0, "raman_active": true, "kinetic_energy": "O 99%", "motion": "bends SO₄ groups"}, {"frequency_cm-1": 441, "symmetry": "B1 (∥ a)", "relative_intensity": 0, "raman_active": true, "kinetic_energy": "O 98%", "motion": "bends SO₄ groups"}, {"frequency_cm-1": 441, "symmetry": "A1 (∥ c)", "relative_intensity": 0, "raman_active": true, "kinetic_energy": "O 96%", "motion": "bends SO₄ groups"}, {"frequency_cm-1": 442, "symmetry": "A2", "relative_intensity": null, "raman_active": true, "kinetic_energy": "O 99%", "motion": "bends SO₄ groups"}, {"frequency_cm-1": 463, "symmetry": "B2 (∥ b)", "relative_intensity": 0, "raman_active": true, "kinetic_energy": "O 96%", "motion": "bends SO₄ groups"}, {"frequency_cm-1": 465, "symmetry": "B1 (∥ a)", "relative_intensity": 0, "raman_active": true, "kinetic_energy": "O 98%", "motion": "bends SO₄ groups"}, {"frequency_cm-1": 466, "symmetry": "A1 (∥ c)", "relative_intensity": 0, "raman_active": true, "kinetic_energy": "O 97%", "motion": "bends SO₄ groups"}, {"frequency_cm-1": 467, "symmetry": "A1 (∥ c)", "relative_intensity": 0, "raman_active": true, "kinetic_energy": "O 97%", "motion": "bends SO₄ groups"}, {"frequency_cm-1": 468, "symmetry": "A2", "relative_intensity": null, "raman_active": true, "kinetic_energy": "O 96%", "motion": "bends SO₄ groups"}, {"frequency_cm-1": 472, "symmetry": "B2 (∥ b)", "relative_intensity": 0, "raman_active": true, "kinetic_energy": "O 96%", "motion": "bends SO₄ groups"}, {"frequency_cm-1": 543, "symmetry": "A2", "relative_intensity": null, "raman_active": true, "kinetic_energy": "H 84%", "motion": "turns H₂O groups"}, {"frequency_cm-1": 544, "symmetry": "B1 (∥ a)", "relative_intensity": 0, "raman_active": true, "kinetic_energy": "H 85%", "motion": "turns H₂O groups"}, {"frequency_cm-1": 549, "symmetry": "A1 (∥ c)", "relative_intensity": 6, "raman_active": true, "kinetic_energy": "H 71%, O 21%", "motion": "turns H₂O groups"}, {"frequency_cm-1": 567, "symmetry": "B2 (∥ b)", "relative_intensity": 6, "raman_active": true, "kinetic_energy": "H 73%, O 22%", "motion": "turns H₂O groups"}, {"frequency_cm-1": 587, "symmetry": "B1 (∥ a)", "relative_intensity": 19, "raman_active": true, "kinetic_energy": "H 44%, O 43%"}, {"frequency_cm-1": 589, "symmetry": "A2", "relative_intensity": null, "raman_active": true, "kinetic_energy": "O 45%, H 41%"}, {"frequency_cm-1": 599, "symmetry": "B2 (∥ b)", "relative_intensity": 1, "raman_active": true, "kinetic_energy": "O 74%, S 22%", "motion": "bends SO₄ groups"}, {"frequency_cm-1": 600, "symmetry": "A1 (∥ c)", "relative_intensity": 0, "raman_active": true, "kinetic_energy": "O 74%, S 20%", "motion": "bends SO₄ groups"}, {"frequency_cm-1": 605, "symmetry": "B2 (∥ b)", "relative_intensity": 3, "raman_active": true, "kinetic_energy": "O 75%, S 19%", "motion": "bends SO₄ groups"}, {"frequency_cm-1": 608, "symmetry": "A2", "relative_intensity": null, "raman_active": true, "kinetic_energy": "O 72%, S 22%", "motion": "bends SO₄ groups"}, {"frequency_cm-1": 608, "symmetry": "A1 (∥ c)", "relative_intensity": 2, "raman_active": true, "kinetic_energy": "O 76%, S 21%", "motion": "bends SO₄ groups"}, {"frequency_cm-1": 608, "symmetry": "B1 (∥ a)", "relative_intensity": 0, "raman_active": true, "kinetic_energy": "O 70%, S 20%", "motion": "bends SO₄ groups"}, {"frequency_cm-1": 610, "symmetry": "A2", "relative_intensity": null, "raman_active": true, "kinetic_energy": "O 65%, S 19%, H 16%", "motion": "bends SO₄ groups"}, {"frequency_cm-1": 611, "symmetry": "B1 (∥ a)", "relative_intensity": 4, "raman_active": true, "kinetic_energy": "O 67%, S 21%", "motion": "bends SO₄ groups"}, {"frequency_cm-1": 614, "symmetry": "A1 (∥ c)", "relative_intensity": 0, "raman_active": true, "kinetic_energy": "O 75%, S 22%", "motion": "bends SO₄ groups"}, {"frequency_cm-1": 615, "symmetry": "B2 (∥ b)", "relative_intensity": 0, "raman_active": true, "kinetic_energy": "O 76%, S 21%", "motion": "bends SO₄ groups"}, {"frequency_cm-1": 620, "symmetry": "A1 (∥ c)", "relative_intensity": 0, "raman_active": true, "kinetic_energy": "O 75%, S 24%", "motion": "bends SO₄ groups"}, {"frequency_cm-1": 621, "symmetry": "B2 (∥ b)", "relative_intensity": 5, "raman_active": true, "kinetic_energy": "O 72%, S 25%", "motion": "bends SO₄ groups"}, {"frequency_cm-1": 624, "symmetry": "A2", "relative_intensity": null, "raman_active": true, "kinetic_energy": "O 74%, S 23%", "motion": "bends SO₄ groups"}, {"frequency_cm-1": 627, "symmetry": "A1 (∥ c)", "relative_intensity": 0, "raman_active": true, "kinetic_energy": "O 66%, H 18%, S 16%", "motion": "bends SO₄ groups"}, {"frequency_cm-1": 628, "symmetry": "B1 (∥ a)", "relative_intensity": 0, "raman_active": true, "kinetic_energy": "O 75%, S 22%", "motion": "bends SO₄ groups"}, {"frequency_cm-1": 633, "symmetry": "B2 (∥ b)", "relative_intensity": 1, "raman_active": true, "kinetic_energy": "O 68%, S 18%", "motion": "bends SO₄ groups"}, {"frequency_cm-1": 638, "symmetry": "B1 (∥ a)", "relative_intensity": 7, "raman_active": true, "kinetic_energy": "O 54%, H 35%", "motion": "bends SO₄ groups"}, {"frequency_cm-1": 640, "symmetry": "A2", "relative_intensity": null, "raman_active": true, "kinetic_energy": "O 48%, H 41%"}, {"frequency_cm-1": 681, "symmetry": "A2", "relative_intensity": null, "raman_active": true, "kinetic_energy": "H 86%", "motion": "turns H₂O groups"}, {"frequency_cm-1": 686, "symmetry": "B1 (∥ a)", "relative_intensity": 8, "raman_active": true, "kinetic_energy": "H 88%", "motion": "turns H₂O groups"}, {"frequency_cm-1": 697, "symmetry": "B2 (∥ b)", "relative_intensity": 5, "raman_active": true, "kinetic_energy": "H 87%", "motion": "turns H₂O groups"}, {"frequency_cm-1": 703, "symmetry": "A1 (∥ c)", "relative_intensity": 0, "raman_active": true, "kinetic_energy": "H 88%", "motion": "turns H₂O groups"}, {"frequency_cm-1": 760, "symmetry": "B1 (∥ a)", "relative_intensity": 0, "raman_active": true, "kinetic_energy": "H 93%", "motion": "turns OH groups"}, {"frequency_cm-1": 763, "symmetry": "A2", "relative_intensity": null, "raman_active": true, "kinetic_energy": "H 93%", "motion": "turns OH groups"}, {"frequency_cm-1": 797, "symmetry": "B2 (∥ b)", "relative_intensity": 4, "raman_active": true, "kinetic_energy": "H 92%", "motion": "turns OH groups"}, {"frequency_cm-1": 805, "symmetry": "A1 (∥ c)", "relative_intensity": 1, "raman_active": true, "kinetic_energy": "H 94%", "motion": "turns OH groups"}, {"frequency_cm-1": 818, "symmetry": "A1 (∥ c)", "relative_intensity": 0, "raman_active": true, "kinetic_energy": "H 92%", "motion": "turns H₂O groups"}, {"frequency_cm-1": 820, "symmetry": "B2 (∥ b)", "relative_intensity": 10, "raman_active": true, "kinetic_energy": "H 92%", "motion": "turns H₂O groups"}, {"frequency_cm-1": 828, "symmetry": "A2", "relative_intensity": null, "raman_active": true, "kinetic_energy": "H 93%", "motion": "turns H₂O groups"}, {"frequency_cm-1": 830, "symmetry": "B1 (∥ a)", "relative_intensity": 5, "raman_active": true, "kinetic_energy": "H 93%", "motion": "turns H₂O groups"}, {"frequency_cm-1": 890, "symmetry": "A1 (∥ c)", "relative_intensity": 4, "raman_active": true, "kinetic_energy": "H 93%", "motion": "turns OH groups"}, {"frequency_cm-1": 906, "symmetry": "B2 (∥ b)", "relative_intensity": 2, "raman_active": true, "kinetic_energy": "H 93%", "motion": "turns OH groups"}, {"frequency_cm-1": 984, "symmetry": "B2 (∥ b)", "relative_intensity": 1, "raman_active": true, "kinetic_energy": "O 98%", "motion": "stretches S–O symmetrically"}, {"frequency_cm-1": 986, "symmetry": "A2", "relative_intensity": null, "raman_active": true, "kinetic_energy": "O 98%", "motion": "stretches S–O symmetrically"}, {"frequency_cm-1": 986, "symmetry": "A1 (∥ c)", "relative_intensity": 0, "raman_active": true, "kinetic_energy": "O 98%", "motion": "stretches S–O symmetrically"}, {"frequency_cm-1": 987, "symmetry": "B1 (∥ a)", "relative_intensity": 2, "raman_active": true, "kinetic_energy": "O 97%", "motion": "stretches S–O symmetrically"}, {"frequency_cm-1": 989, "symmetry": "B2 (∥ b)", "relative_intensity": 0, "raman_active": true, "kinetic_energy": "O 99%", "motion": "stretches S–O symmetrically"}, {"frequency_cm-1": 993, "symmetry": "A1 (∥ c)", "relative_intensity": 1, "raman_active": true, "kinetic_energy": "O 99%", "motion": "stretches S–O symmetrically"}, {"frequency_cm-1": 1070, "symmetry": "A1 (∥ c)", "relative_intensity": 31, "raman_active": true, "kinetic_energy": "O 55%, S 45%", "motion": "stretches S–O antisymmetrically"}, {"frequency_cm-1": 1073, "symmetry": "B2 (∥ b)", "relative_intensity": 46, "raman_active": true, "kinetic_energy": "O 56%, S 43%", "motion": "stretches S–O antisymmetrically"}, {"frequency_cm-1": 1083, "symmetry": "A2", "relative_intensity": null, "raman_active": true, "kinetic_energy": "O 54%, S 44%", "motion": "stretches S–O antisymmetrically"}, {"frequency_cm-1": 1084, "symmetry": "A1 (∥ c)", "relative_intensity": 0, "raman_active": true, "kinetic_energy": "O 55%, S 44%", "motion": "stretches S–O antisymmetrically"}, {"frequency_cm-1": 1087, "symmetry": "B1 (∥ a)", "relative_intensity": 6, "raman_active": true, "kinetic_energy": "O 54%, S 45%", "motion": "stretches S–O antisymmetrically"}, {"frequency_cm-1": 1100, "symmetry": "B2 (∥ b)", "relative_intensity": 4, "raman_active": true, "kinetic_energy": "O 54%, S 44%", "motion": "stretches S–O antisymmetrically"}, {"frequency_cm-1": 1111, "symmetry": "A1 (∥ c)", "relative_intensity": 46, "raman_active": true, "kinetic_energy": "O 57%, S 43%", "motion": "stretches S–O antisymmetrically"}, {"frequency_cm-1": 1115, "symmetry": "B1 (∥ a)", "relative_intensity": 25, "raman_active": true, "kinetic_energy": "O 57%, S 42%", "motion": "stretches S–O antisymmetrically"}, {"frequency_cm-1": 1116, "symmetry": "A2", "relative_intensity": null, "raman_active": true, "kinetic_energy": "O 57%, S 43%", "motion": "stretches S–O antisymmetrically"}, {"frequency_cm-1": 1126, "symmetry": "B1 (∥ a)", "relative_intensity": 42, "raman_active": true, "kinetic_energy": "O 55%, S 44%", "motion": "stretches S–O antisymmetrically"}, {"frequency_cm-1": 1136, "symmetry": "A2", "relative_intensity": null, "raman_active": true, "kinetic_energy": "O 55%, S 44%", "motion": "stretches S–O antisymmetrically"}, {"frequency_cm-1": 1137, "symmetry": "B2 (∥ b)", "relative_intensity": 18, "raman_active": true, "kinetic_energy": "O 54%, S 45%", "motion": "stretches S–O antisymmetrically"}, {"frequency_cm-1": 1144, "symmetry": "A1 (∥ c)", "relative_intensity": 5, "raman_active": true, "kinetic_energy": "O 54%, S 44%", "motion": "stretches S–O antisymmetrically"}, {"frequency_cm-1": 1146, "symmetry": "B2 (∥ b)", "relative_intensity": 5, "raman_active": true, "kinetic_energy": "O 56%, S 44%", "motion": "stretches S–O antisymmetrically"}, {"frequency_cm-1": 1157, "symmetry": "A1 (∥ c)", "relative_intensity": 2, "raman_active": true, "kinetic_energy": "O 56%, S 43%", "motion": "stretches S–O antisymmetrically"}, {"frequency_cm-1": 1175, "symmetry": "A2", "relative_intensity": null, "raman_active": true, "kinetic_energy": "O 57%, S 43%", "motion": "stretches S–O antisymmetrically"}, {"frequency_cm-1": 1179, "symmetry": "B2 (∥ b)", "relative_intensity": 0, "raman_active": true, "kinetic_energy": "O 57%, S 43%", "motion": "stretches S–O antisymmetrically"}, {"frequency_cm-1": 1185, "symmetry": "B1 (∥ a)", "relative_intensity": 6, "raman_active": true, "kinetic_energy": "O 56%, S 43%", "motion": "stretches S–O antisymmetrically"}, {"frequency_cm-1": 1655, "symmetry": "A2", "relative_intensity": null, "raman_active": true, "kinetic_energy": "H 94%", "motion": "bends H₂O groups"}, {"frequency_cm-1": 1656, "symmetry": "B1 (∥ a)", "relative_intensity": 0, "raman_active": true, "kinetic_energy": "H 94%", "motion": "bends H₂O groups"}, {"frequency_cm-1": 1659, "symmetry": "A1 (∥ c)", "relative_intensity": 5, "raman_active": true, "kinetic_energy": "H 94%", "motion": "bends H₂O groups"}, {"frequency_cm-1": 1662, "symmetry": "B2 (∥ b)", "relative_intensity": 0, "raman_active": true, "kinetic_energy": "H 94%", "motion": "bends H₂O groups"}, {"frequency_cm-1": 3288, "symmetry": "A2", "relative_intensity": null, "raman_active": true, "kinetic_energy": "H 94%", "motion": "stretches O–H"}, {"frequency_cm-1": 3289, "symmetry": "A1 (∥ c)", "relative_intensity": 24, "raman_active": true, "kinetic_energy": "H 94%", "motion": "stretches O–H"}, {"frequency_cm-1": 3293, "symmetry": "B1 (∥ a)", "relative_intensity": 100, "raman_active": true, "kinetic_energy": "H 94%", "motion": "stretches O–H"}, {"frequency_cm-1": 3296, "symmetry": "B2 (∥ b)", "relative_intensity": 0, "raman_active": true, "kinetic_energy": "H 94%", "motion": "stretches O–H"}, {"frequency_cm-1": 3620, "symmetry": "B1 (∥ a)", "relative_intensity": 25, "raman_active": true, "kinetic_energy": "H 94%", "motion": "stretches O–H"}, {"frequency_cm-1": 3620, "symmetry": "A2", "relative_intensity": null, "raman_active": true, "kinetic_energy": "H 94%", "motion": "stretches O–H"}, {"frequency_cm-1": 3637, "symmetry": "A1 (∥ c)", "relative_intensity": 10, "raman_active": true, "kinetic_energy": "H 94%", "motion": "stretches O–H"}, {"frequency_cm-1": 3637, "symmetry": "B2 (∥ b)", "relative_intensity": 6, "raman_active": true, "kinetic_energy": "H 94%", "motion": "stretches O–H"}, {"frequency_cm-1": 3666, "symmetry": "B2 (∥ b)", "relative_intensity": 14, "raman_active": true, "kinetic_energy": "H 94%", "motion": "stretches O–H"}, {"frequency_cm-1": 3667, "symmetry": "A1 (∥ c)", "relative_intensity": 2, "raman_active": true, "kinetic_energy": "H 94%", "motion": "stretches O–H"}, {"frequency_cm-1": 3759, "symmetry": "A1 (∥ c)", "relative_intensity": 5, "raman_active": true, "kinetic_energy": "H 94%", "motion": "stretches O–H"}, {"frequency_cm-1": 3761, "symmetry": "B2 (∥ b)", "relative_intensity": 2, "raman_active": true, "kinetic_energy": "H 94%", "motion": "stretches O–H"}]}, "ground_state": {"method": "r²SCAN+U", "program": "dft", "energy_above_hull_meV_per_atom": 0, "magnetic_order": "ferrimagnetic", "kind_of_order_is_decided_in_this_method": false}, "notes_on_the_results": {"notes": ["The Born charges, as means over directions and each element's atoms, are 1.22 for K, 2.35 for Mn, 0.54 for H, 3.51 for S and −1.45 for O. A line's dipole needn't follow from the mean Born charges, since their principal values run from 0.26 to 1.45 for H and from −2.74 to −0.80 for O.", "The polar mode at 17 cm⁻¹ is so soft that a small error in the forces would move it far.", "The lowest vibration at Γ, at 26i cm⁻¹, is too near zero to tell whether the crystal would distort.", "The remaining notes are on the crystal's structure and ground state.", "The magnetic order is undecided, since the lowest states are too close to rank with confidence.", "The gap depends on the order: in r²SCAN+U and on the same k-points, another state, with opposed spins and no net moment, has a gap that is 0.05 eV wider."]}, "run_times": {"this_property": ["r²SCAN+U finite-difference Γ-point phonons with their ground state (60 atoms, 3×3×3 k-mesh, spin-polarised): 58 min on 16 vCPUs (Intel Xeon).", "r²SCAN+U single point with Berry-phase polarisation, 99 runs (60 atoms, 3×3×3 k-mesh, spin-polarised): 17 s to 2.9 min each on 16 vCPUs, summing to 97 min.", "HSE06 single point (60 atoms, 6 k-points, spin-polarised): 96 s on 16 vCPUs (Intel Xeon).", "HSE06 DFPT permittivity and Born charges with their ground state (60 atoms, 6 k-points, further k-points of its own for the field's response, spin-polarised): 16 min on 32 vCPUs (Intel Xeon).", "Together these used 50 vCPU-hours."]}}